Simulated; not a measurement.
{"formula": "Y5P4S", "space_group": "I4/m", "property": "phonon-limited electrical resistivity", "method": {"name": "Harmonic phonons and their coupling to the electrons by linear response in r²SCAN, without spin–orbit coupling, and then the Boltzmann equation, whose result our own script scales to the converged plasma energy", "program": "dft", "known_error": "In our tests it gave 0.35 to 1.6 times the measured resistivities of 37 compounds, and typically 0.85 times."}, "notes": ["The mesh of phonons stands for a supercell 11 Å wide. The electrons' smearing of 0.4 eV, with which the phonons were calculated, can hide a weak charge-density wave. For the sums over the Fermi surface, the phonons and their coupling were interpolated onto a much denser mesh.", "The resistivity that is given without an axis is the inverse of the conductivity's mean over directions, the mean free path is a mean too, and the plasma energy a root mean square.", "In our tests on 20 superconductors, λ in r²SCAN was typically 1.5 times the value inferred from experiment."], "caution": "Some of these results are doubtful; see the notes after them.", "structure": {"cell": {"a": 8.939, "c": 5.646}, "sites": [["Y", "2a", 0, 0, 0], ["Y", "8h", 0.1961, 0.3983, 0], ["P", "8h", 0.1005, 0.7015, 0], ["S", "2b", 0, 0, 0.5]], "relaxed_in": "r²SCAN", "starting_structure": "a calculated one from the Alexandria database"}, "values": {"resistivity_300K_microohm_cm": 16, "resistivity_by_axis_300K_microohm_cm": {"a": 16, "c": 15}, "resistivity_rise_300K_percent_per_K": 0.39, "resistivity_77K_microohm_cm": 1.6, "resistivity_of_8nm_wire_along_best_of_three_axes_300K_microohm_cm": 38, "current_weighted_mean_free_path_300K_nm": 19, "drude_lifetime_300K_fs": 23, "electronic_thermal_conductivity_by_wiedemann_franz_300K_W_per_m_K": 46, "plasma_energy_eV": 3.6, "plasma_energy_by_axis_eV": {"a": 3.6, "c": 3.7}, "root_mean_square_fermi_speed_1e6_m_per_s": 0.8, "states_of_both_spins_at_fermi_level_per_eV_per_atom": 0.18, "electron_phonon_coupling_lambda": 0.16, "transport_electron_phonon_coupling": 0.2, "phonon_energy_below_which_half_of_the_transport_coupling_lies_meV": 29, "phonon_energy_below_which_half_of_the_resistivity_at_77K_lies_meV": 18}, "ground_state": {"method": "r²SCAN", "program": "dft", "energy_above_hull_meV_per_atom": 0, "magnetic_order": "none"}, "notes_on_the_results": {"notes": ["In μΩ cm, the resistivity is 1207 times the transport coupling, λ_tr, over the square of the plasma energy in eV, times 0.91 for how fully 300 K excites the phonons, and times 0.98 for the rest: the current favours the states that scatter least, and the bands change within kT of the Fermi level. The rise with temperature and the value at 77 K are by Ziman's formula, which at 77 K lay 10 to 80% above the full Boltzmann equation in our tests.", "The wire is a square one along c, the best of three directions at right angles, whose walls scatter every electron diffusely. Wires in other directions may differ: in our two tests on cubic metals, they gave up to 7% more in NiAl, and about twice as much in ReO₃.", "The mean free path isn't scaled to the converged plasma energy, and its convergence with the mesh for the Fermi surface wasn't checked. With an eighth of the points on the mesh for the Fermi surface, the resistivity comes out 1% lower, and the wire's differs by 1%. The full mesh's density of states is within 3% of the converged one. The phonons' own mesh wasn't refined."]}, "run_times": {"this_property": ["r²SCAN single point, 2 runs (10 atoms): 5 s (45 k-points) and 17 s (384 k-points) on 4 vCPUs (Intel Xeon).", "r²SCAN relaxation (10 atoms, 180 k-points, 2 steps): 6 s on 16 vCPUs (Intel Xeon).", "r²SCAN DFPT electron–phonon coupling with its ground state, Boltzmann resistivity and Eliashberg equations (10 atoms, 6×6×6 k-mesh, 2×2×2 q-mesh, 16×16×16 fine k- and q-mesh): 20 min on 60 vCPUs (Intel Xeon).", "Together these used 20 vCPU-hours."]}}